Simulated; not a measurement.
{"title": "V dissolved in NbC", "series": ["Guests in NbC, between the sites", "Guests in NbC, on the Nb site", "V in conducting carbides, between the sites", "V in conducting carbides, on a metal's site"], "method": "Plane-wave PAW DFT in our DFT code, in a neutral periodic cell of the ideal crystal, of fixed size, at 0 K, with no zero-point energy or spin–orbit coupling. The learned potential PET-OMat-S 1.0 proposed starting structures, and gives none of the values. r²SCAN relaxed them with quicker settings: a 2×2×2 k-mesh, a smearing of 0.2 eV, coarser grids, larger cores for a host's late metals, and plane waves that fade out around 390 eV. r²SCAN's energies are single points at those structures, on a 5×5×5 mesh (interpolated from a coarser one) with that cutoff at 390 eV and a search for lower electronic and magnetic states, and are extrapolated from a smearing of 0.1 eV to none. PBEsol, RPBE and optB86b-vdW gave single points on the coarse mesh, with spin only where r²SCAN has moments and with those structures stretched to each one's own lattice, and take r²SCAN's correction for the mesh.", "definitions": "A solution energy is that of putting one guest atom in the crystal, and is positive where that costs energy. The guest comes from body-centred cubic V. A removed host atom goes to a reservoir at either of two limits. Each is where the host meets that pure element (body-centred cubic Nb; diamond) or, if that comes first, where the other element's vacancies cost nothing. Each method has its own limits, which are named as in r²SCAN. These are outer bounds, which ignore antisites, the host's other compounds and any that the guest would form. A relaxation volume is by how much the defect would swell a free crystal, from the cell's pressure. The strain energy is roughly what that swelling would take off the solution energy, and hasn't been taken off. A route's highest saddle includes the making of any vacancy, and so is its activation energy in equilibrium, along its easiest direction. Routes and sites that aren't listed aren't compared, and may be lower.", "known_errors": "These solution energies haven't been checked against measurements. Interstitials' barriers in compounds haven't been checked against measurements. In compounds, activation energies were on average 51% off the measured ones, and 9 of 10 were too high. That misses our mark for the values. In tests, a final mesh 1.6 times as dense moved 9 solution energies by 0.03 eV on average (0.9% of their size, and 0.06 eV at most). Cells of twice the size moved 15 solution energies by 0.05 eV on average (1.4% of their size, and 0.19 eV at most). VASP in our DFT code's place moved 9 solution energies by 0.01 eV on average (0.3% of their size, and 0.03 eV at most).", "doubts": ["Some of these results are doubtful; see the notes after them."], "host": {"name": "NbC", "structure": "rock salt", "space_group": "Fm-3m (225)", "r²SCAN lattice constants, Å": [4.482, 4.482, 4.482], "r²SCAN bulk modulus, GPa": 311, "supercell": "128 sites, at least 12.68 Å from their images", "formation energy, eV per atom": {"r²SCAN": -0.69, "PBEsol": -0.63, "RPBE": -0.61, "optB86b-vdW": -0.65}, "r²SCAN mean Bader charges, e": {"Nb": 1.85, "C": -1.85}, "r²SCAN chemical potentials, in eV from the pure elements'": {"Nb-rich (where C vacancies cost nothing)": {"Nb": -1.32, "C": -0.06}, "C-rich": {"Nb": -1.38, "C": 0.0}}}, "sites": {"on the Nb site": {"solution energy, eV": {"against pure Nb": {"r²SCAN": 0.56, "PBEsol": 0.64, "RPBE": 0.59, "optB86b-vdW": 0.61}, "Nb-rich (where C vacancies cost nothing)": {"r²SCAN": -0.76, "optB86b-vdW": -0.57}, "C-rich": {"r²SCAN": -0.82, "optB86b-vdW": -0.69}}, "agreement": "r²SCAN, PBEsol, RPBE and optB86b-vdW put its value against pure Nb from 0.56 to 0.64 eV, a spread of 14% of r²SCAN's value.", "in r²SCAN": {"guest's nearest atoms' distances, Å": {"C": [2.17, 2.19, 2.19, 2.22, 2.22, 2.24]}, "guest's Bader charge, e": 1.54, "guest's Bader volume, Å³": 8.5, "guest's moment, μB": 1.04, "relaxation volume, Å³": -3.5, "guest's moment in the other methods, μB": {"PBEsol": 0.0, "RPBE": 0.0, "optB86b-vdW": 0.0}, "those distances in the perfect crystal, Å": {"C": [2.24, 2.24, 2.24, 2.24, 2.24, 2.24]}, "guest's distance from the site, Å": 0.04, "largest move of a host atom, Å": 0.05, "strain energy of the fixed cell, eV": 0.01, "atoms around the guest (x y z from it, Å)": "C 0.02 -2.17 -0.01; C -2.19 0.03 -0.01; C 0.02 0.03 2.19; C 0.02 0.03 -2.22; C 2.22 0.03 -0.01; C 0.02 2.24 -0.01; Nb 0.00 -2.17 2.22; Nb -2.19 0.02 2.22; Nb -2.22 -2.21 0.00; Nb 2.26 -2.17 -0.03; Nb 2.23 0.05 2.20; Nb 0.03 -2.20 -2.24; Nb 0.03 2.24 2.20; Nb -2.21 0.05 -2.24; Nb 2.22 2.24 0.00; Nb -2.19 2.28 -0.03; Nb 2.25 0.02 -2.23; Nb 0.00 2.28 -2.23"}}, "added, as an interstitial": {"solution energy, eV": {"r²SCAN": 6.16, "PBEsol": 6.49, "RPBE": 6.19, "optB86b-vdW": 6.32}, "agreement": "r²SCAN, PBEsol, RPBE and optB86b-vdW put it from 6.16 to 6.49 eV, a spread of 5% of r²SCAN's value.", "in r²SCAN": {"form": "The guest lies off the sites, 1.92 Å from the nearest.", "guest's nearest atoms' distances, Å": {"C": [1.93, 1.93, 1.93, 1.93], "Nb": [2.36, 2.36, 2.36, 2.37]}, "guest's Bader charge, e": 1.1, "guest's Bader volume, Å³": 7.2, "guest's moment, μB": 0.0, "relaxation volume, Å³": 19.8, "atoms around the guest (x y z from it, Å)": "C -1.12 -1.12 -1.12; C -1.10 1.12 1.12; C 1.12 1.12 -1.10; C 1.12 -1.10 1.12; Nb -1.35 1.39 -1.35; Nb -1.35 -1.35 1.39; Nb 1.39 -1.35 -1.35; Nb 1.37 1.37 1.37", "strain energy of the fixed cell, eV": 0.26}}}, "compared": {"Nb-rich (where C vacancies cost nothing)": {"lowest of these sites": {"r²SCAN": "Nb site", "optB86b-vdW": "Nb site"}, "each route's highest saddle over the guest on its lowest site, eV": {"as an interstitial": {"r²SCAN": 8.03, "optB86b-vdW": 7.86}, "by Nb vacancies": {"r²SCAN": 7.53, "optB86b-vdW": 8.11}}, "lowest of these routes": {"r²SCAN": "by Nb vacancies", "optB86b-vdW": "as an interstitial"}}, "C-rich": {"lowest of these sites": {"r²SCAN": "Nb site", "optB86b-vdW": "Nb site"}, "each route's highest saddle over the guest on its lowest site, eV": {"as an interstitial": {"r²SCAN": 8.09, "optB86b-vdW": 7.99}, "by Nb vacancies": {"r²SCAN": 7.47, "optB86b-vdW": 7.98}}, "lowest of these routes": {"r²SCAN": "by Nb vacancies", "optB86b-vdW": "by Nb vacancies"}}}, "notes_on_the_results": {"doubts": ["In PBEsol and RPBE, unlike r²SCAN, this ideal crystal would gain by forming vacancies or its elements at any chemical potentials, so they have no values at the limits. In PBEsol that may come only from a slight distortion of the perfect supercell.", "The route as an interstitial has doubts, which its own record lists.", "The route by Nb vacancies has doubts, which its own record lists."]}, "run_times": ["r²SCAN relaxation of the perfect supercell, in our DFT code (128 atoms): 99 s on 16 vCPUs (AMD EPYC).", "r²SCAN single points at the full cutoff, on the fine mesh with a search for lower electronic states, and on the coarse mesh, in our DFT code (128 atoms): 658 s on 16 vCPUs (AMD EPYC).", "single points in PBEsol, RPBE, optB86b-vdW, in our DFT code (128 atoms): 96 s on 8 vCPUs (AMD EPYC).", "relaxations of a reference crystal or molecule in each functional, in our DFT code, 8 runs (1 to 8 atoms): 4 to 14 s each on 8 vCPUs (AMD EPYC).", "a search for single sites' forms with the learned potential PET-OMat-S 1.0, which only proposes structures (128 atoms): 49 s on 4 vCPUs (Intel Xeon).", "r²SCAN relaxations of one site, in our DFT code (128 atoms): 773 s on 8 vCPUs (AMD EPYC 9755).", "r²SCAN single points at the full cutoff, on the fine mesh with a search for lower electronic states, and on the coarse mesh, in our DFT code, 3 runs (128 to 129 atoms): 25 to 34 s each on one H100.", "single points in PBEsol, RPBE, optB86b-vdW, in our DFT code, 2 runs (128 to 129 atoms): 15 to 25 s each on one H100.", "a search for forms and paths with the learned potential PET-OMat-S 1.0, which only proposes structures (129 atoms): 807 s on 8 vCPUs (AMD EPYC).", "a stretch of the search for the lowest path, which is many r²SCAN relaxations and elastic bands, in our DFT code (129 atoms): 76 s on one H100."]}